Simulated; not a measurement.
{"property": "binding energies and charge levels of a defect pair", "host": "silicon", "formula": "Si", "space_group": "Fd-3m", "defect": "B on a site of Si next to Bi on a site of Si", "symbol": "B_Si–Bi_Si", "method": "The defects' values and the gaps are calculated by DFT, and not measured. The main ones are the hybrid HSE06's, with r²SCAN's beside them where those were obtained. The program is the DFT code, a plane-wave PAW code, at 420 eV, with one mean-value k-point in each supercell. In every functional the cell is held at r²SCAN's lattice, and the host's sites and the distances between them are r²SCAN's. At each charge r²SCAN relaxed many starts in the small cell (sites, bonds made or broken, spins and random moves), and the best of those in the main cell. HSE06 then relaxed the best few at the charges that might be stable, with further starts where a carrier might settle on one atom. In the main cell the lowest states' energies add r²SCAN's change from that k-point to a 2×2×2 mesh. Charged cells have Kumagai and Oba's correction (Phys. Rev. B 89, 195205), by our own code, with the static permittivity. Band edges are the perfect crystal's in the same functional, a hybrid's from a coarse mesh plus r²SCAN's change to a fine one, and they aren't shifted to the measured gap. As a check of the size, r²SCAN's lowest structures were relaxed again in the large cell. There is no spin–orbit coupling, dispersion term or vibrational energy. Each run's spin is collinear and fixed. Open shells with no net spin were tried only on dangling bonds in a covalent crystal, or where some moments had turned over by themselves. Holes on separate anions were mostly tried only with parallel spins, so their net spin is undecided.", "known_error": "Against 60 measured levels of pairs, most of them in Si and none a deep one in an oxide, this method's HSE06 missed by 0.09 eV on average and by at most 0.42, so close levels or spins may be in the wrong order, and 14 of the 60 came out metastable or at or beyond a band's edge. Against 18 measured binding energies HSE06 missed by 0.21 eV on average and by at most 0.74, nearly always binding too strongly. Other functionals' values weren't checked against measurements. Levels in wide-gap oxides and nitrides are probably less sure, since they move with the share of exact exchange. The large cell moved about 95% of r²SCAN's levels and bindings by 0.09 eV or less, though it tends to move a layered host's further. Searching 61 defects again, with three times the random moves, found a lower state in HSE06 for 5 of them, by 0.2 to 0.5 eV, and at 7 of 183 stable charges.", "definitions": "The two parts are nearest neighbours of their kinds of site, and an interstitial lies beside its partner or on an atom beside it. A binding energy is the separate parts' energy less the pair's, so it's positive where they attract. At a fixed charge the parts share it in the cheapest way that their counted states allow, which may leave a hole (h⁺) or an electron (e⁻) to the crystal. At a given Fermi level each has its own stable charge, and electrons come and go at that level. A neutral defect is the lowest of its neutral state and its charged ones with their carriers given to the crystal, at the band's edge or self-trapped. Each charge has the lowest sites, shape and spin that were found for it, so a level may join states on unlike sites. Levels are thermodynamic. Stable charges, structures and unlabelled values are HSE06's. A level at or just beyond an edge is of a localised state, and may lie inside the real gap, above all where HSE06's is too narrow. Another functional's values are for the same charges, from its own valence band, and may lie outside its own gap. They're left out where no such state was obtained in it, or its lowest isn't counted. A state isn't counted if a carrier has over 30% of its weight spread on the far half of the atoms, so shallow, hydrogen-like levels are missing, and such a donor or acceptor shows as charged across the gap. Nor is one in which the host breaks down at an extreme charge, by joining its anions with more holes than the parts bring or by further atoms leaving their sites, though most that have a milder charge's shape do count, as do most pairs with v_O at +2. Such states weren't searched in full. A state's energy is its cell's less the perfect cell's, with its electrons exchanged at the valence band's top and no reservoir for its atoms. Its nearest atoms are in Å from its middle. An atom's moment is the spin in its share of the cell, which can be a neighbour's dangling bond's. A small v is a vacancy.", "notes_with_values_in_HSE06_unless_they_name_another_method": [], "band_gap_eV": {"HSE06": 1.14, "r2SCAN": 0.77}, "binding_energies": {"at_fixed_charge": [{"reaction": "B_Si(-1) + Bi_Si(+1) → B_Si–Bi_Si(0)", "binding_eV": {"HSE06": 0.6, "r2SCAN": 0.6, "r2SCAN_in_the_large_cell": 0.58}}], "by_fermi_level_in_HSE06": [{"fermi_level": "the valence band's top", "reaction": "B_Si(-1) + Bi_Si(+1) → B_Si–Bi_Si(0)", "binding_eV": {"HSE06": 0.6}}, {"fermi_level": "mid-gap", "reaction": "B_Si(-1) + Bi_Si(+1) → B_Si–Bi_Si(0)", "binding_eV": {"HSE06": 0.6}}, {"fermi_level": "the conduction band's bottom", "reaction": "B_Si(-1) + Bi_Si(0) → B_Si–Bi_Si(0) + e⁻", "binding_eV": {"HSE06": 0.56}}], "between_neutral_defects_in_HSE06": {"binding_eV": {"HSE06": 1.7}, "with_their_carriers_in_the_crystal": ["B_Si(-1)"]}, "further_apart_in_r2SCAN": {"charge": 0, "about": "Some pairings beyond nearest neighbours, on the nearest pair's kinds of site, each relaxed once at its spin, with no search. A negative energy means that it's bound more strongly.", "pairings": [{"sites_apart_Å": 3.85, "energy_above_the_nearest_pair_eV": {"r2SCAN": 0.18}}, {"sites_apart_Å": 4.52, "energy_above_the_nearest_pair_eV": {"r2SCAN": 0.31}}, {"sites_apart_Å": 5.45, "energy_above_the_nearest_pair_eV": {"r2SCAN": 0.33}}]}}, "stable_charges_in_HSE06": [0], "charge_transition_levels": [], "parts_alone": {"B_Si": {"stable_charges_in_HSE06": [-1], "charge_transition_levels": []}, "Bi_Si": {"stable_charges_in_HSE06": [1, 0], "charge_transition_levels": [{"transition": "(+1/0)", "above_valence_band_eV": {"HSE06": 1.1}, "below_conduction_band_in_HSE06_eV": 0.04}]}}, "states": [{"method": "HSE06, with r²SCAN's change to the finer mesh in its energy", "charge": 0, "stable_for_fermi_levels_eV": [0.0, 1.14], "net_spin_μB": 0, "structure": "One Bi lies on a 4-fold site of Si, with 1 B at 2.39 Å and 3 Si at 2.63 Å. One B lies on a 4-fold site of Si, with 3 Si at 2.06 Å and 1 Bi at 2.39 Å. Those two atoms are 2.39 Å apart.", "energy_eV": {"HSE06": -11282.248}, "of_which_Kumagai_Oba_correction_eV": 0, "nearest_atoms": ["Bi -0.69 -0.69 0.69", "B 0.69 0.69 -0.69", "Si 1.79 -0.66 -1.79", "Si -0.66 1.79 -1.79", "Si 1.79 1.79 0.66", "Si 0.65 -2.29 2.29", "Si -2.29 -2.29 -0.65", "Si -2.29 0.65 2.29"]}], "search": {"charges_tried": [-2, -1, 0, 1, 2], "r2SCAN_relaxations_in_the_small_cell": 247, "r2SCAN_relaxations_in_the_main_cell": 6, "HSE06_relaxations": 1}, "host_crystal": {"lattice": "relaxed in r²SCAN", "primitive_cell_Å": ["0.0000 2.7221 -2.7221", "-2.7221 -2.7221 0.0000", "0.0000 2.7221 2.7221"], "atoms_Å": ["Si -2.0415 0.6805 -2.0416", "Si -0.6805 2.0416 2.0416"], "static_permittivity_in_r2SCAN_xx_yy_zz": [11.7, 11.7, 11.7], "supercells": {"small": {"atoms": 64, "nearest_image_Å": 10.9}, "main": {"atoms": 216, "nearest_image_Å": 16.3, "matrix": [[-3, -6, -3], [-3, 0, 3], [-3, 0, -3]], "k_point": [0.23, -0.23, -0.25]}, "large": {"atoms": 512, "nearest_image_Å": 21.8}}}, "run_times": ["search of many r²SCAN relaxations, four at a time, in the small cell, 9 runs (64 atoms): 269 to 832 s each on 16 vCPUs (AMD EPYC).", "r²SCAN relaxation, in the main cell, 10 runs: 70 to 178 s each on 8 vCPUs (AMD EPYC).", "HSE06 band edges, in the primitive cell (2 atoms): 7 s on 32 vCPUs (AMD EPYC).", "r²SCAN band edges, in the primitive cell, 2 runs (2 atoms): 6 to 14 s each on 32 vCPUs (AMD EPYC).", "HSE06 relaxation, in the main cell, 2 runs: 7 to 8 s each on one H100.", "r²SCAN single point, in the main cell on 2×2×2 k-points, 6 runs: 87 to 235 s each on 16 vCPUs (AMD EPYC, Intel Xeon).", "r²SCAN single point, in the main cell: 64 s on 8 vCPUs (AMD EPYC).", "r²SCAN relaxation, in the large cell: 113 s on 32 vCPUs (AMD EPYC).", "r²SCAN relaxation, in the large cell: 10 s on one H100."]}